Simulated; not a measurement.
{"film": "amorphous In–Ga–Zn oxide (In:Ga:Zn = 1:2:1)", "defect": "one added H", "method": "Plane-wave PAW DFT in VASP 6.6.1, with the potentials In_d, Ga_d_GW, Zn, O and H, at 450 eV, in a periodic amorphous cell of about 72 metal atoms, made self-consistent at the one k-point (¼, ¼, ¼). Each run begins with a rough one in PBEsol, which in a charged cell gives a BRMIX warning, as it starts from neutral atoms. Every run is a single point at a structure that r²SCAN relaxed in our DFT code, in a cell that a learned potential had quenched. A defect's structure is a minimum from a search about one site. It needn't be the lowest there, nor its charge the stable one. The cell has one defect for about 100 O, and a uniform background cancels any charge. Its O are matched to the perfect film's by the least movement, which also names any vacant site, and a distance from the defect is from the nearest of that site and its H. r²SCAN and LAK are meta-GGAs, and HSE06 is a screened hybrid. A shift is a core electron's binding energy, as XPS sees it, less its element's mean in the perfect cell. An initial-state shift has no hole, and is that of the depth of r²SCAN's 1s level, for the metals too. A shift with the hole comes from the cost in total energy of taking an electron from one atom's O 1s, In 3d, Ga 2p or Zn 2p shell and out of the cell, while the valence electrons relax, without spin, and the atoms and the other core electrons are held. That cost less the 1s level's depth is set against its mean over eight O, or two atoms of that metal, drawn at random from the perfect cell, and the difference is added to the initial-state shift. A defect's cell is aligned with the perfect one on the levels of the half of the atoms that lie furthest from the defect. The atoms described are any hydroxyl's O, the nearest metal to any H on metal and, where electrons are trapped, the nearby metal or pair of metals whose spheres gain most s electrons in r²SCAN. Beside an H, those must also match the metals that hold the electrons in our DFT code. If that leaves no O or no metal, the most changed one is added, which is that within 4 Å whose 1s level the defect moves most, up or down. In, Ga and Zn count as bonded to O within 2.65, 2.35 and 2.5 Å, and to H within 2.45, 2.2 and 2.25, and H to O within 1.3.", "film's_making": "The film is modelled by 8 cubic, periodic and stoichiometric cells of 171 atoms, with no surface and no hydrogen of their own. A learned potential cooled each from a melt, at 10 K/ps from 1,900 to 700 K, at no pressure. r²SCAN relaxed the cells to zero pressure, though a cube keeps a shear stress of about 1 GPa, and aged them: it put a vacancy (neutral, and +2) or a proton at each O, or a hydride beside each metal atom, relaxed, undid that and relaxed again, and kept any form that was over 0.04 eV lower with no O–O or metal–metal bond. A wider search can still find lower ones. A sputtered or ALD film isn't made so, and its structure may differ.", "known_errors": "An initial-state shift can have the wrong sign beside a defect: in our first 450 or so defects, r²SCAN's hole added 0.4 to 1.0 eV at a hydroxyl, and took 0.3 to 1.0 eV from a metal with trapped electrons, 0.2 ± 0.1 from a hydride's metal and 0.1 ± 0.2 from an O beside a vacancy. Beside a charged defect that was alone, with no free carriers, the shifts would be roughly 0.2 eV higher for each positive charge and lower for each negative one, which can be 100% of them, and that isn't added. The few drawn atoms leave the zero of the shifts with a hole unsure by about 0.04 eV, or 8% of a shift of 0.5 eV. In five defects' cells, a cutoff of 600 eV or four k-points moved r²SCAN's shifts by at most 0.01 eV, or 2% of their mean size. Between gases, such shifts were within about 5% of those of PySCF with all electrons, though each metal had only two or three gases. No larger cell was tried, and no second code has repeated a film.", "lab_check": "Against hydroxyls' measured O 1s shifts in eight crystalline hydroxides and oxyhydroxides, r²SCAN's were 14% (0.16 eV) off on average, mostly too small, which passes our bar of 25%. LAK's and HSE06's were 12% off. In amorphous InGaZnO₄, ZnGa₂O₄ and ZnAl₂O₄, seven separations of O 1s from a metal's line, less the same in that metal's own oxide, were 92% (0.23 eV) off in r²SCAN, which misses that bar, though the sources themselves scatter by 0.1 to 0.3 eV. The shifts of metal–metal bonds in GaSe and InSe had the right sign and were 33% too small, but are too few for a test. No shift at a vacancy or a hydride was checked.", "series": "XPS shifts: added H atoms in amorphous In–Ga–Zn oxide (In:Ga:Zn = 1:2:1)", "cell": {"name": "cell 8, site 122", "atoms_with_no_defect": "In18 Ga36 Zn18 O99", "side_Å": 12.93, "film's_density_g/cm³": 5.66}, "charge": "−1", "hydrogen_is": "H on metal", "atoms_within_4_Å_of_the_defect_or_described_below,_by_their_numbers_in_this_cell,_xyz_in_Å": "H 171: 0.00 0.00 0.00; Ga 32: -1.24 0.86 0.30; Ga 48: 0.49 -2.47 -0.79; O 111: -1.28 -2.11 -1.15; Ga 34: 0.54 0.27 -2.74; O 106: 1.38 -1.26 -2.16; O 141: -2.89 0.02 -0.27; O 96: -1.51 1.28 2.13; O 162: -0.22 -1.49 2.50; O 150: -1.37 2.55 -0.47; O 151: -1.28 0.66 -2.61; O 156: 1.05 2.68 0.90; O 122: 1.28 1.82 -2.10; O 74: 2.05 -2.25 0.30; Ga 37: 1.28 -2.48 2.00; Zn 60: -2.47 -0.90 -2.23; Ga 36: -0.92 -0.07 3.35; In 16: 0.42 3.53 -0.94; O 86: -0.04 -3.56 0.93; Zn 58: -0.10 3.05 2.36", "about_this_form": ["This form came from a search for H on metal, which usually isn't the lowest at this charge: in r²SCAN a hydroxyl beside a metal–metal bond is often lower.", "The film doesn't go back once this defect is undone, so its changes include a lasting rearrangement."], "atoms": [{"line": "O 1s of atom 106", "is": "the most changed O within 4 Å", "neighbours_(and_how_many_O_each_metal_has)": "Ga at 1.84 Å (4 O), Ga at 1.85 Å (4 O), Ga at 2.03 Å (5 O)", "from_the_defect_Å": 2.85, "in_the_perfect_film": "Ga at 1.80 Å (4 O), Ga at 1.89 Å (5 O), Ga at 1.97 Å (5 O)", "moved_from_there_Å": 0.28, "initial-state_shift_in_r²SCAN_eV": 0.5, "of_which_the_change_from_the_perfect_film_eV": 0.55, "shift_with_the_hole_eV": {"r²SCAN": 0.7, "LAK": 0.72, "HSE06": 0.73}}, {"line": "Ga 2p of atom 32", "is": "the nearest metal to an H on metal", "neighbours": "O at 1.86, 1.90 and 1.93 Å; H at 1.54 Å; nearest metal Ga at 3.21 Å", "from_the_defect_Å": 1.54, "in_the_perfect_film": "O at 1.85, 1.86, 1.88 and 1.91 Å; nearest metal Ga at 3.19 Å", "moved_from_there_Å": 0.24, "initial-state_shift_in_r²SCAN_eV": 0.0, "of_which_the_change_from_the_perfect_film_eV": -0.22, "shift_with_the_hole_eV": {"r²SCAN": -0.1, "LAK": -0.12, "HSE06": -0.14}}], "other_atoms_within_4_Å": {"columns": "the atom (and its neighbours), its distance from the defect in Å, its initial-state shift in r²SCAN, and the change in that from the perfect film, in eV", "rows": ["Ga 48 (5 O) 2.64 -0.08 -0.07", "O 111 (InGaZn, was Ga3) 2.73 -0.54 -0.49", "Ga 34 (4 O, was 5 O) 2.81 0.23 0.31", "O 141 (InGa2Zn) 2.90 0.37 0.01", "O 96 (Ga3Zn) 2.91 0.34 0.01", "O 162 (Ga2Zn) 2.92 -0.49 0.14", "O 150 (In2Ga) 2.93 -0.32 -0.10", "O 151 (InGa2Zn) 2.98 0.01 0.28", "O 156 (InGaZn) 3.01 -0.45 0.07", "O 122 (InGa2) 3.06 0.17 0.24", "O 74 (Ga2Zn) 3.06 -0.30 0.09", "Ga 37 (5 O) 3.43 -0.24 0.13", "Zn 60 (5 O) 3.45 -0.15 -0.37", "Ga 36 (4 O) 3.48 -0.20 0.22", "In 16 (6 O) 3.68 -0.13 -0.15", "O 86 (InGa2Zn) 3.68 -0.49 -0.09", "Zn 58 (4 O) 3.85 -0.33 0.12"]}, "initial-state_shifts_in_r²SCAN_of_the_cell's_99_O": {"mean_change_from_the_perfect_film_of_the_11_within_4_Å_eV": 0.06, "greatest_eV": {"here": 0.97, "at_the_same_sites_in_the_perfect_film": 0.93}, "number_over_+0.8_eV": {"here": 1, "at_the_same_sites_in_the_perfect_film": 1}}, "rough_addition_to_the_shifts_beside_the_defect_if_it_were_alone,_with_no_background_or_free_carriers,_as_a_point_charge_in_the_film's_calculated_static_permittivity_eV": -0.21, "mean_seconds_for_one_hole_on_16_vCPUs,_with_the_last_two_starting_from_r²SCAN's_orbitals": {"the start in PBEsol": 234, "r²SCAN": 422, "LAK": 455, "HSE06": 2684}, "run_times": ["r²SCAN ground state, with core levels and field gradients, in VASP, 2 runs (171 to 172 atoms): 720 to 869 s each on 16 vCPUs (AMD EPYC, Intel Xeon).", "single points with a core hole in r²SCAN, then LAK, then HSE06, in VASP, 2 runs (172 atoms): 3,315 to 4,279 s each on 16 vCPUs (Intel Xeon).", "LAK ground state, with core levels and field gradients, in VASP (172 atoms): 669 s on 16 vCPUs (Intel Xeon).", "HSE06 ground state, with core levels and field gradients, in VASP (172 atoms): 2,986 s on 16 vCPUs (Intel Xeon)."]}